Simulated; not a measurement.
{"material": "HfO2 with Ti on 6.25% of the cation sites, as a (001) film at 0% biaxial strain", "series": ["Fluorite oxides with 2 Ti on cation sites, in a cell of 32 formula units, as a (001) film at 0% strain: the host changes", "HfO2 with 2 X on cation sites, in a cell of 32 formula units, as a (001) film at 0% strain: the element X changes", "HfO2 with n Ti on cation sites, in a cell of 32 formula units, as a (001) film at 0% strain: the number n changes", "HfO2 with 2 Ti on cation sites, in a cell of 32 formula units, as a (001) film: the strain changes"], "method": "Plane-wave PAW DFT in our DFT code, with static nuclei, in a neutral periodic cell of 32 formula units, Hf30Ti2O64. Structures were searched with the learned potential PET-MAD, which also proposed the steps, and relaxed on r²SCAN+rVV10's forces at the k-point (¼, ¼, ¼). Values in r²SCAN, PBEsol and LDA are each relaxed again in that functional, on its own lattice, and HSE06's are single points on the r²SCAN+rVV10 structures. Energies, gaps and charges are taken on four k-points that include Γ, after a search for lower electronic states, which also tries spin in the main method, and in the others if the gap is narrow. A gap is between the last filled and the first empty level there, a defect's included. The smooth cutoff is centred at 570 eV, or 510 eV in HSE06. The film is a bulk cell with no surfaces, whose plane is held at this strain from the same composition's stress-free polar phase (positive is tensile). It can stretch and shear out of that plane. The polar phase's long axis is a, its polar and spacer layers alternate along b, and its polar axis is c. Space groups are those of the pure oxides. Each phase was tested for a plateau by relaxing its atoms further, towards 0.001 eV/Å, and then its cell if they moved, and any fall of over 0.5 meV per formula unit was kept. The cations are in one fixed quasi-random arrangement. Coordinations are Hoppe's effective ones, with their weighted bond lengths. The search for the tetragonal phase leans against forms in which Hf and Zr lose their eighth bond, and of two searches for a sevenfold phase, one that keeps it whole is preferred to one that half collapses. Each rival phase is clamped to the same plane, in the lowest of the orientations that fit it best. The polar phase has the film's named orientation, and is listed again in its own lowest one, which is the fair match for its rivals. Lattices are in the first one's axes. The orientations that are tried follow the pure phase's shape and symmetry, so with dopants or vacancies an untried one can lie lower. The other methods keep the main one's orientations, which needn't be their lowest, as the functionals differ in how far they favour a denser one. A phase that wasn't found may last in an orientation that fits less well. Two cells' levels are lined up by the mean electrostatic potential at their O atoms. There is no vibrational, surface or interface energy.", "known_errors": ["The checks against measurements give mean differences, for r²SCAN+rVV10 unless another method is named. Our marks were set beforehand. A value's is in brackets, and changes between compositions or stresses have to be within 50% of their size, with 80% going the right way.", "The polar phase's lattice constants, against measured ones of HfO2 with Ce, Y or Zr and of ZrO2: 0.6% off on 16 values (mark 1%). This met our marks.", "The HSE06 gap, against a film of Hf0.5Zr0.5O2: 6% too high on 1 value (mark 10%). This met our marks.", "The tetragonal phase's energy over the monoclinic's at 0 K, against the heats of that change in hot HfO2 and ZrO2: 28% too high on 2 values (mark 30%); the change is 98% off. This missed our marks.", "Whether the dopants with which one lab found a high remanent polarisation (Y, La, Sr, Ba, Nd, Sm and Er) favour polar over monoclinic HfO2, at 6.25%, more than those with a low one (Al, Ga, In, Mg, Co and Ni): 42 of 42 pairs go the right way. This met our marks. The order within either group wasn't tested.", "Which way HfO2's phases move with more Y, Sr, Ba, Mg or Ce, against experiment: 5 of 6 go the right way. This met our marks. The wrong one is Mg's.", "Other dopants weren't checked, nor the effects of vacancies or strain.", "VASP's r²SCAN+rVV10 differs by 6% on 23 energies (of 36 meV per formula unit on average).", "In undoped crystals, on 33 energies (of 47 meV per formula unit on average), the differences from the RPA are 6% for r²SCAN+rVV10, 33% for r²SCAN, 13% for PBEsol, 35% for LDA and 50% for HSE06.", "A doped cell's stress-free phases are searched twice, the second time harder. So a lower form may remain.", "Another quasi-random arrangement of the dopants changed 84 energies between phases by 24% on average, and 28 meV per formula unit at most."], "doubts": ["Some of these results are doubtful; see the notes after them."], "energy_over_the_polar_phase_meV_per_formula_unit": {"monoclinic (P2₁/c)": {"r²SCAN+rVV10": -42.0, "r²SCAN": -55.3, "PBEsol": -57.9, "LDA": -48.7, "HSE06": -60.9, "methods_agree_on_the_sign": "yes"}, "antipolar orthorhombic (Pbca)": {"r²SCAN+rVV10": -15.4, "r²SCAN": -10.0, "PBEsol": -12.9, "LDA": -15.9, "HSE06": -6.3, "methods_agree_on_the_sign": "yes"}, "tetragonal (P4₂/nmc)": {"r²SCAN+rVV10": 58.9, "r²SCAN": 53.5, "PBEsol": 53.2, "LDA": 56.7, "HSE06": 48.4, "methods_agree_on_the_sign": "yes"}, "non-polar orthorhombic (Pbcn)": {"r²SCAN+rVV10": 64.7, "r²SCAN": 24.5, "PBEsol": 62.0, "LDA": 117.8, "HSE06": -10.7, "methods_agree_on_the_sign": "no"}, "best-oriented polar": {"r²SCAN+rVV10": 0.0, "r²SCAN": 0.0, "PBEsol": 0.0, "LDA": 0.0, "HSE06": 0.0, "methods_agree_on_the_sign": "too close to tell"}}, "lowest_of_these": {"r²SCAN+rVV10": "monoclinic", "r²SCAN": "monoclinic", "PBEsol": "monoclinic", "LDA": "monoclinic", "HSE06": "monoclinic"}, "changes": {"from": "HfO2 with Ti on 6.25% of the cation sites, stress-free", "the monoclinic (P2₁/c) phase's energy over that of the polar phase in the film's named orientation, in meV per formula unit": {"r²SCAN+rVV10": 6.3, "r²SCAN": 10.0, "PBEsol": 7.0, "LDA": 5.3, "HSE06": 12.6, "methods_agree_on_the_sign": "yes"}, "the antipolar orthorhombic (Pbca) phase's energy over that of the polar phase in the film's named orientation, in meV per formula unit": {"r²SCAN+rVV10": 1.9, "r²SCAN": 2.7, "PBEsol": 1.6, "LDA": 1.1, "HSE06": 3.4, "methods_agree_on_the_sign": "too close to tell"}, "the tetragonal (P4₂/nmc) phase's energy over that of the polar phase in the film's named orientation, in meV per formula unit": {"r²SCAN+rVV10": -3.1, "r²SCAN": -5.5, "PBEsol": -4.3, "LDA": -2.0, "HSE06": -3.2, "methods_agree_on_the_sign": "too close to tell"}, "the non-polar orthorhombic (Pbcn) phase's energy over that of the polar phase in the film's named orientation, in meV per formula unit": {"r²SCAN+rVV10": 20.0, "r²SCAN": 23.3, "PBEsol": 18.3, "LDA": 15.6, "HSE06": 14.3, "methods_agree_on_the_sign": "yes"}, "the polar phase's gap, in eV": {"r²SCAN+rVV10": 0.0, "r²SCAN": 0.0, "PBEsol": 0.0, "LDA": 0.0, "HSE06": -0.01, "methods_agree_on_the_sign": "too close to tell"}, "the polar phase's last filled and first empty levels, in eV": {"HSE06": [0.0, 0.0]}}, "phases": {"polar orthorhombic (Pca2₁)": {"search": "PET-MAD relaxed 17 starts, of which 17 kept this phase, and r²SCAN+rVV10 refined 1.", "r²SCAN+rVV10": {"a_b_c_A": [5.222, 4.999, 5.03], "angles_deg": [90.2, 90.0, 90.0], "volume_per_cation_site_A3": 32.82, "by_element": {"Ti": {"coordination": 6.0, "bond_A": 2.021, "bader_charge_e": 2.36}, "Hf": {"coordination": 6.8, "bond_A": 2.129, "bader_charge_e": 2.73}, "O": {"coordination": 3.4, "bond_A": 2.12, "bader_charge_e": -1.35}}, "mean_anion_shifts_from_fluorite_A": {"tetragonal_along_a": 0.356, "polar_along_c": 0.283, "antipolar_along_c": 0.284}, "mean_stress_in_the_plane_GPa": 0.0, "rms_shift_from_the_pure_phase_A": 0.05}, "r²SCAN": {"a_b_c_A": [5.242, 5.011, 5.046], "angles_deg": [90.2, 90.0, 90.0]}, "PBEsol": {"a_b_c_A": [5.219, 4.999, 5.028], "angles_deg": [90.2, 90.0, 90.0]}, "LDA": {"a_b_c_A": [5.17, 4.958, 4.982], "angles_deg": [90.2, 90.0, 90.0]}, "gap_eV": {"r²SCAN+rVV10": 3.38, "r²SCAN": 3.38, "PBEsol": 3.0, "LDA": 3.02, "HSE06": 4.67}}, "monoclinic (P2₁/c)": {"search": "PET-MAD relaxed 20 starts, of which 20 kept this phase, and r²SCAN+rVV10 refined 2.", "r²SCAN+rVV10": {"a_b_c_A": [5.222, 4.999, 5.228], "angles_deg": [98.7, 90.0, 90.0], "volume_per_cation_site_A3": 33.72, "by_element": {"Ti": {"coordination": 5.9, "bond_A": 2.016, "bader_charge_e": 2.35}, "Hf": {"coordination": 6.8, "bond_A": 2.124, "bader_charge_e": 2.72}, "O": {"coordination": 3.4, "bond_A": 2.117, "bader_charge_e": -1.35}}, "mean_stress_in_the_plane_GPa": -0.3}, "r²SCAN": {"a_b_c_A": [5.242, 5.011, 5.259], "angles_deg": [98.9, 90.0, 90.0]}, "PBEsol": {"a_b_c_A": [5.219, 4.999, 5.245], "angles_deg": [99.0, 90.0, 90.0]}, "LDA": {"a_b_c_A": [5.17, 4.958, 5.19], "angles_deg": [99.0, 90.0, 90.0]}, "gap_eV": {"r²SCAN+rVV10": 3.45, "r²SCAN": 3.41, "PBEsol": 3.04, "LDA": 3.08, "HSE06": 4.72}, "last_filled_and_first_empty_levels'_shifts_from_the_polar_phase_eV": {"HSE06": [-0.04, 0.0]}}, "antipolar orthorhombic (Pbca)": {"search": "PET-MAD relaxed 18 starts, of which 18 kept this phase, and r²SCAN+rVV10 refined 2.", "r²SCAN+rVV10": {"a_b_c_A": [5.222, 4.999, 4.977], "volume_per_cation_site_A3": 32.47, "by_element": {"Ti": {"coordination": 6.5, "bond_A": 2.044, "bader_charge_e": 2.36}, "Hf": {"coordination": 6.9, "bond_A": 2.131, "bader_charge_e": 2.73}, "O": {"coordination": 3.4, "bond_A": 2.122, "bader_charge_e": -1.35}}, "mean_stress_in_the_plane_GPa": -0.7}, "r²SCAN": {"a_b_c_A": [5.242, 5.011, 4.988]}, "PBEsol": {"a_b_c_A": [5.219, 4.999, 4.976]}, "LDA": {"a_b_c_A": [5.17, 4.958, 4.936]}, "gap_eV": {"r²SCAN+rVV10": 3.43, "r²SCAN": 3.39, "PBEsol": 3.04, "LDA": 3.08, "HSE06": 4.7}, "last_filled_and_first_empty_levels'_shifts_from_the_polar_phase_eV": {"HSE06": [-0.12, -0.09]}}, "tetragonal (P4₂/nmc)": {"search": "PET-MAD relaxed 25 starts, of which 25 kept this phase, and r²SCAN+rVV10 refined 2.", "r²SCAN+rVV10": {"a_b_c_A": [5.222, 4.999, 5.073], "angles_deg": [92.0, 89.4, 90.0], "volume_per_cation_site_A3": 33.08, "by_element": {"Ti": {"coordination": 4.9, "bond_A": 1.924, "bader_charge_e": 2.35}, "Hf": {"coordination": 6.4, "bond_A": 2.122, "bader_charge_e": 2.73}, "O": {"coordination": 3.2, "bond_A": 2.107, "bader_charge_e": -1.35}}, "mean_stress_in_the_plane_GPa": -0.8, "rms_shift_from_the_pure_phase_A": 0.28, "share_of_Hf_and_Zr_with_eight_bonds_of_those_that_vacancies_allow": 0.4}, "r²SCAN": {"a_b_c_A": [5.242, 5.011, 5.098], "angles_deg": [92.0, 89.6, 90.0]}, "PBEsol": {"a_b_c_A": [5.219, 4.999, 5.074], "angles_deg": [92.1, 89.4, 90.0]}, "LDA": {"a_b_c_A": [5.17, 4.958, 5.026], "angles_deg": [92.2, 89.3, 90.0]}, "gap_eV": {"r²SCAN+rVV10": 3.75, "r²SCAN": 3.76, "PBEsol": 3.31, "LDA": 3.29, "HSE06": 5.07}, "last_filled_and_first_empty_levels'_shifts_from_the_polar_phase_eV": {"HSE06": [-0.13, 0.26]}}, "non-polar orthorhombic (Pbcn)": {"search": "PET-MAD relaxed 17 starts, of which 17 kept this phase, and r²SCAN+rVV10 refined 1.", "r²SCAN+rVV10": {"a_b_c_A": [5.222, 4.999, 5.597], "volume_per_cation_site_A3": 36.52, "by_element": {"Ti": {"coordination": 5.7, "bond_A": 1.982, "bader_charge_e": 2.38}, "Hf": {"coordination": 5.9, "bond_A": 2.091, "bader_charge_e": 2.74}, "O": {"coordination": 2.9, "bond_A": 2.082, "bader_charge_e": -1.36}}, "mean_stress_in_the_plane_GPa": 5.5}, "r²SCAN": {"a_b_c_A": [5.242, 5.011, 5.617]}, "PBEsol": {"a_b_c_A": [5.219, 4.999, 5.6]}, "LDA": {"a_b_c_A": [5.17, 4.958, 5.54]}, "gap_eV": {"r²SCAN+rVV10": 3.79, "r²SCAN": 3.72, "PBEsol": 3.39, "LDA": 3.48, "HSE06": 5.09}, "last_filled_and_first_empty_levels'_shifts_from_the_polar_phase_eV": {"HSE06": [-0.29, 0.13]}}, "best-oriented polar": {"search": "PET-MAD relaxed 18 starts, of which 18 kept this phase, and r²SCAN+rVV10 refined 2.", "r²SCAN+rVV10": {"a_b_c_A": [5.222, 4.999, 5.03], "angles_deg": [90.2, 90.0, 90.0], "volume_per_cation_site_A3": 32.82, "by_element": {"Ti": {"coordination": 6.0, "bond_A": 2.021, "bader_charge_e": 2.36}, "Hf": {"coordination": 6.8, "bond_A": 2.129, "bader_charge_e": 2.73}, "O": {"coordination": 3.4, "bond_A": 2.12, "bader_charge_e": -1.35}}, "mean_stress_in_the_plane_GPa": 0.0}, "r²SCAN": {"a_b_c_A": [5.242, 5.011, 5.046], "angles_deg": [90.2, 90.0, 90.0]}, "PBEsol": {"a_b_c_A": [5.219, 4.999, 5.028], "angles_deg": [90.2, 90.0, 90.0]}, "LDA": {"a_b_c_A": [5.17, 4.958, 4.982], "angles_deg": [90.2, 90.0, 90.0]}, "gap_eV": {"r²SCAN+rVV10": 3.38, "r²SCAN": 3.38, "PBEsol": 3.0, "LDA": 3.02, "HSE06": 4.67}, "last_filled_and_first_empty_levels'_shifts_from_the_polar_phase_eV": {"HSE06": [0.0, 0.0]}}}, "r²SCAN+rVV10_structure_of_the_polar_phase": {"cell_A": [[10.444, 0.0, 0.0], [0.0, 9.997, 0.0], [-0.002, -0.039, 10.06]], "fractional_positions": {"Ti": "0.0200 0.0042 0.0010; 0.2301 0.5038 0.2527", "Hf": "0.0167 0.0091 0.4998; 0.9851 0.2391 0.2472; 0.9834 0.2400 0.7516; 0.0187 0.5097 0.0028; 0.0160 0.5082 0.4984; 0.9865 0.7418 0.2508; 0.9843 0.7424 0.7497; 0.2330 0.0102 0.2483; 0.2321 0.0077 0.7527; 0.2635 0.2424 0.0005; 0.2659 0.2417 0.5002; 0.2326 0.5096 0.7488; 0.2669 0.7404 0.0023; 0.2648 0.7386 0.4962; 0.5153 0.0104 0.0008; 0.5154 0.0085 0.4997; 0.4851 0.2440 0.2522; 0.4831 0.2423 0.7500; 0.5161 0.5101 0.9991; 0.5157 0.5090 0.4989; 0.4827 0.7396 0.2489; 0.4824 0.7418 0.7486; 0.7345 0.0085 0.2483; 0.7335 0.0104 0.7499; 0.7682 0.2400 0.9985; 0.7669 0.2414 0.4993; 0.7351 0.5086 0.2494; 0.7341 0.5102 0.7511; 0.7661 0.7446 0.0021; 0.7658 0.7416 0.5000", "O": "0.1336 0.1465 0.1261; 0.1174 0.1457 0.3761; 0.1333 0.1455 0.6275; 0.1115 0.1403 0.8805; 0.0697 0.4127 0.1849; 0.1864 0.4127 0.4255; 0.0665 0.4101 0.6785; 0.1830 0.4101 0.9280; 0.1398 0.6396 0.1306; 0.1169 0.6433 0.3751; 0.1315 0.6465 0.6257; 0.1164 0.6482 0.8782; 0.0647 0.9119 0.1738; 0.1823 0.9090 0.4267; 0.0655 0.9113 0.6802; 0.1808 0.9138 0.9369; 0.3832 0.1122 0.1262; 0.3664 0.1044 0.3751; 0.3820 0.1046 0.6257; 0.3643 0.1070 0.8762; 0.3126 0.3518 0.1868; 0.4358 0.3364 0.4350; 0.3157 0.3403 0.6811; 0.4331 0.3397 0.9335; 0.3852 0.6076 0.1224; 0.3624 0.5999 0.3685; 0.3814 0.6048 0.6218; 0.3667 0.6052 0.8731; 0.3171 0.8423 0.1804; 0.4334 0.8362 0.4320; 0.3137 0.8387 0.6810; 0.4319 0.8417 0.9295; 0.6349 0.1460 0.1251; 0.6171 0.1454 0.3742; 0.6322 0.1464 0.6245; 0.6153 0.1457 0.8751; 0.5662 0.4119 0.1817; 0.6844 0.4110 0.4305; 0.5655 0.4128 0.6823; 0.6854 0.4118 0.9315; 0.6354 0.6454 0.1246; 0.6164 0.6450 0.3744; 0.6325 0.6457 0.6246; 0.6166 0.6475 0.8751; 0.5651 0.9112 0.1807; 0.6842 0.9118 0.4317; 0.5650 0.9116 0.6811; 0.6838 0.9127 0.9324; 0.8886 0.1002 0.1188; 0.8681 0.1045 0.3722; 0.8824 0.1048 0.6233; 0.8658 0.1072 0.8727; 0.8184 0.3380 0.1807; 0.9348 0.3382 0.4303; 0.8160 0.3397 0.6814; 0.9345 0.3426 0.9311; 0.8860 0.6062 0.1259; 0.8670 0.6049 0.3752; 0.8832 0.6052 0.6254; 0.8678 0.6118 0.8767; 0.8153 0.8369 0.1852; 0.9346 0.8389 0.4320; 0.8158 0.8392 0.6835; 0.9373 0.8526 0.9358"}}, "notes_on_the_results": {"doubts": ["The cell that is listed as tetragonal is so only on average. It has distorted with the cell's own period, and only 40% of the Hf and Zr that could have eight bonds keep them. An undistorted tetragonal phase would lie higher."]}, "run_times": ["one phase's search with PET-MAD, and its r²SCAN+rVV10 relaxations in our DFT code, 5 runs (96 atoms): 180 to 421 s each on 4 vCPUs (AMD EPYC).", "one phase's search with PET-MAD, and its r²SCAN+rVV10 relaxations in our DFT code, 5 runs (96 atoms): 135 to 474 s each on 8 vCPUs (AMD EPYC).", "tighter r²SCAN+rVV10 relaxations of the phases in our DFT code, 7 runs (96 atoms): 64 to 339 s each on 8 vCPUs (AMD EPYC, Intel Xeon).", "one phase's r²SCAN+rVV10 relaxations in our DFT code as a clamped film, with starts and steps from PET-MAD, 6 runs (96 atoms): 175 to 679 s each on 8 vCPUs (AMD EPYC, Intel Xeon).", "r²SCAN+rVV10 single points in our DFT code, with a search for lower electronic states and Bader charges (96 atoms): 3,322 s on 8 vCPUs (Intel Xeon).", "the phases, bands and saddle relaxed again in r²SCAN, in our DFT code, with steps from PET-MAD (96 atoms): 4,625 s on 8 vCPUs (Intel Xeon).", "tighter r²SCAN relaxations of the phases in our DFT code (96 atoms): 621 s on 8 vCPUs (Intel Xeon).", "r²SCAN single points in our DFT code, with a search for lower electronic states (96 atoms): 1,190 s on 8 vCPUs (AMD EPYC 9755).", "the phases, bands and saddle relaxed again in PBEsol, in our DFT code, with steps from PET-MAD (96 atoms): 3,160 s on 8 vCPUs (AMD EPYC).", "tighter PBEsol relaxations of the phases in our DFT code (96 atoms): 590 s on 8 vCPUs (Intel Xeon).", "PBEsol single points in our DFT code, with a search for lower electronic states (96 atoms): 262 s on 8 vCPUs (AMD EPYC 9755).", "the phases, bands and saddle relaxed again in LDA, in our DFT code, with steps from PET-MAD (96 atoms): 5,711 s on 8 vCPUs (Intel Xeon).", "tighter LDA relaxations of the phases in our DFT code (96 atoms): 329 s on 8 vCPUs (Intel Xeon).", "LDA single points in our DFT code, with a search for lower electronic states (96 atoms): 304 s on 8 vCPUs (Intel Xeon).", "HSE06 single points in our DFT code, with a search for lower electronic states, 2 runs (96 atoms): 85 to 167 s each on one H100."]}